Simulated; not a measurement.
{"formula": "KGdSiSe4", "space_group": "P2_1", "property": "altermagnetism and spin splitting", "method": {"name": "r²SCAN+rVV10", "program": "dft", "known_error": "Its classing of a given order agreed with a second analysis for all 137 antiferromagnets in our tests, and r²SCAN overstated the largest splitting by 40% in the one metal that we set against photoemission (Yang et al., arXiv:2405.12575)."}, "notes": ["These values belong to the calculated collinear order, which may well not be the real one, and another order would have others.", "The remaining notes are on the crystal's structure and ground state.", "The gap in r²SCAN+rVV10 is typically 20 to 30% too narrow, by our tests.", "r²SCAN+rVV10 can choose the wrong magnetic order, or give one to a crystal that really has none."], "caution": "Some of these results are doubtful; see the notes after them.", "values": {"is_altermagnet": true, "largest_spin_moment_within_a_sphere_μB": 7.0, "wave_type": "d", "mean_splitting_in_the_top_1_eV_of_filled_states_eV": 0.009, "mean_splitting_in_the_bottom_1_eV_of_empty_states_eV": 0.005, "largest_splitting_in_those_filled_states_eV": 0.041, "is_clearly_below_other_sorts_of_order": false, "best_other_order_less_best_altermagnet_meV_per_magnetic_atom": 0.0}, "structure": {"cell": {"a": 6.667, "b": 6.923, "c": 8.813, "beta": 107.99}, "sites": [["K", "2a", 0.2427, 0, 0.4376], ["Gd", "2a", 0.2689, 0.0116, 0.9478], ["Si", "2a", 0.2826, 0.4757, 0.1798], ["Se", "2a", 0.0783, 0.4225, 0.9249], ["Se", "2a", 0.0857, 0.4749, 0.345], ["Se", "2a", 0.47, 0.738, 0.7708], ["Se", "2a", 0.4855, 0.746, 0.2126]], "relaxed_in": "r²SCAN+rVV10", "starting_structure": "a guess, made by putting other elements into another crystal's structure, and relaxing or resizing it with learned potentials"}, "ground_state": {"method": "r²SCAN+rVV10", "program": "dft", "energy_above_hull_meV_per_atom": 0, "magnetic_order": "antiferromagnetic", "kind_of_order_is_decided_in_this_method": false}, "notes_on_the_results": {"notes": ["In the calculated order, spins are opposed in all of the Gd–Gd pairs at 4.54 Å and in all at 5.27 Å. The real crystal's pattern can be another.", "It is an altermagnet, of d-wave type. No translation or inversion takes one spin's atoms to the other's, but a twofold screw rotation does. So the two spins' bands are split, with a sign that changes across two surfaces through Γ. Of the orders that were searched, the best that isn't an altermagnet lies within 0.5 meV per Gd of it, which is too close to rank. That compares the best order of each sort on the structure and k-points of the search's rougher runs, and so leaves out what each gains by relaxing. An order that alternates from cell to cell is no altermagnet. For each of the 7 distinct ways to double the cell, the one that is most like this order was also run, with no atom moved from this order's own relaxed structure. The lowest of those, which alternates across the (010) planes, lies within 0.5 meV per Gd of it, which is too close to rank. The energy that is given for the best other order counts the lowest of the doubled cells too.", "The splittings leave out spin–orbit coupling, and are between each band and the same band of the other spin at its k-point. A mean splitting is over a mesh of 251 k-points that is skewed to keep off the planes where symmetry allows no splitting. The largest splitting found in the top 1 eV of the filled states is 0.041 eV, between −0.34 and −0.30 eV from the valence top, at a point near k = (0.33, 0.36, −0.19). Bands are paired in order of energy, which understates a splitting where they cross. Here k is in the reciprocal axes of the conventional cell.", "The remaining notes are on the crystal's structure and ground state.", "The magnetic order is undecided, since the lowest states are too close to rank with confidence."]}, "run_times": {"this_property": ["r²SCAN+rVV10 single point with band energies (14 atoms, 96 k-points, bands at 125 k-points, spin-polarised): 1.8 min on 16 vCPUs (Intel Xeon).", "r²SCAN+rVV10 single point, 8 runs (spin-polarised): from 38 s (14 atoms, 96 k-points) to 1.7 min (28 atoms, 48 k-points) on 16 vCPUs (Intel Xeon), summing to 8.0 min.", "Together these used 2.6 vCPU-hours."]}}